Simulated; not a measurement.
{"formula": "Na3BaSr2BiAs2", "space_group": "Amm2", "property": "spin–orbit splittings at the band edges", "method": {"name": "r²SCAN with spin–orbit coupling", "program": "dft", "known_error": "In our tests on 11 semiconductors with no atom heavier than tellurium, r²SCAN's split-off energies were typically 5% under the measured ones (in Carrier and Wei, arXiv:cond-mat/0403409), while its gaps are usually too narrow, and its spin splittings have had only one test against measurement (Sakano et al., arXiv:1205.3005)."}, "notes": ["The bands, and so the gap, were made self-consistent with spin–orbit coupling, with no atom moved.", "The remaining notes are on the crystal's structure and ground state.", "Without spin–orbit coupling, the gap in r²SCAN+rVV10 of a compound of Pb, Bi or Po can be far wider than the real one, as it is in PbTe and Bi₂Te₃.", "With spin–orbit coupling a gap in r²SCAN+rVV10 is usually too narrow, so it needn't be nearer the real one than the gap without."], "values": {"r²SCAN_gap_without_the_coupling_eV": 1.15, "r²SCAN_gap_with_the_coupling_eV": 0.91, "valence_top_at": "Γ", "conduction_bottom_at": "Γ", "valence_spin_splitting_meV": 0, "valence_spin_splitting_coefficient_α_eV_Å": 0.06, "conduction_spin_splitting_meV": 0, "conduction_spin_splitting_coefficient_α_eV_Å": "under 0.05"}, "structure": {"cell": {"a": 4.758, "b": 14.031, "c": 7.978}, "sites": [["Na", "2a", 0, 0, 0], ["Na", "4d", 0, 0.127, 0.3768], ["Ba", "2b", 0.5, 0, 0.6871], ["Sr", "4e", 0.5, 0.2152, 0.0389], ["Bi", "2b", 0.5, 0, 0.2458], ["As", "4d", 0, 0.1711, 0.7546]], "relaxed_in": "r²SCAN+rVV10", "starting_structure": "a calculated one from the Open Quantum Materials Database"}, "ground_state": {"method": "r²SCAN+rVV10", "program": "dft", "energy_above_hull_meV_per_atom": 24, "magnetic_order": "none"}, "notes_on_the_results": {"notes": ["Without the coupling, neither edge is a threefold level that lies clear of the other bands, so no split-off energy is given.", "Spins at the valence edge: the band's two branches lie within 1 meV of each other. Near Γ they part by 2αk, with a linear coefficient α of 0.06 eV Å along [0 1 0] and next to nothing across it. The spins keep mostly to one axis, along [1 0 0]. Their component along it makes up 96% of their squared length, with each direction of k weighted by its splitting squared. Rashba's pattern makes up 30% of the spins' squared length, with the same weights.", "Spins at the conduction edge: the band's two branches lie within 1 meV of each other. Near Γ they have no splitting that is linear in k, or one with a coefficient under 0.05 eV Å. The fit gives about 0.035, which is too small to be resolved here."]}, "run_times": {"this_property": ["r²SCAN single point, 2 runs (9 atoms): 12 s (45 k-points) and 28 s (144 k-points) on 4 vCPUs (Intel Xeon).", "r²SCAN single point with band energies, 2 runs (9 atoms, 45 k-points): 14 s (bands at 4 k-points) and 27 s (bands at 44 k-points) on 4 vCPUs (Intel Xeon).", "r²SCAN+SOC single point with band energies (9 atoms, 45 k-points, with a search for the band edges over many further k-points): 46 s on 16 vCPUs (Intel Xeon).", "Together these used 18 vCPU-minutes."]}}